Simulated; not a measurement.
{"formula": "Pb2PaBr8", "space_group": "C2/m", "property": "electric field gradients and quadrupole couplings", "method": {"name": "r²SCAN+rVV10", "program": "dft", "known_error": "In our tests on 74 crystals, none a known magnet or with a U, 83 quadrupole couplings lay typically 10% from the measured ones, but small ones can be far off, and in four salts with nearly degenerate d orbitals Fe's Mössbauer splittings were mostly 1.6 to 3 times too large."}, "notes": ["The gradients are for atoms at rest. Vzz is the tensor's principal value of largest size. A coupling is the size of eQVzz/h, for the isotope's tabulated quadrupole moment Q (Stone, IAEA, INDC(NDS)-0833, 2021). A site's number counts its element's sites in the structure's order.", "Spin–orbit coupling is left out, which can move the gradients at and beside Pb and Pa. In our tests it moved some heavy elements' by next to nothing, and Bi's in Bi₂Se₃ by over half.", "We haven't compared a gradient at Pb with measurement, so the known error doesn't cover it.", "The gradients are those of the magnetic state, whose order, uneven filling of the orbitals or slight distortion can give a site a gradient or an asymmetry that the structure's symmetry forbids. Where it makes a site's atoms differ, the largest is given. An NQR line leaves out the hyperfine field of that order, which would split it.", "The remaining notes are on the crystal's structure and ground state.", "Few compounds of Pa have been made, so a missing competing phase is likelier than usual.", "A partly filled 5f shell has several states in r²SCAN, and a calculation can end in one that is up to 0.1 eV per atom above the lowest, with another gap and another ranking of the magnetic orders.", "r²SCAN puts the filled 5f levels of protactinium too high and the empty ones too low, so the real gap may be much wider than r²SCAN's, as it was by 1.5 to 2 eV in our tests of three dioxides.", "The ground state's two gaps alone don't show whether spin–orbit coupling has inverted the bands.", "With spin–orbit coupling a gap in r²SCAN+rVV10 is usually too narrow, unless the bands are inverted, so it needn't be nearer the real one than the gap without.", "r²SCAN+rVV10 can choose the wrong magnetic order, or give one to a crystal that really has none."], "caution": "Some of these results are doubtful; see the notes after them.", "structure": {"cell": {"a": 13.9, "b": 7.061, "c": 7.946, "beta": 91.11}, "sites": [["Pb", "4i", 0.1384, 0, 0.5282], ["Pa", "2a", 0, 0, 0], ["Br", "4i", 0.1935, 0, 0.9005], ["Br", "4i", 0.3152, 0, 0.3893], ["Br", "8j", 0.0455, 0.2587, 0.2561]], "relaxed_in": "r²SCAN+rVV10", "starting_structure": "a calculated one from the Alexandria database"}, "values": {"sites": {"Pb": {"Vzz_1e21_V_per_m2": -39.9, "asymmetry": 0.73}, "Pa": {"Vzz_1e21_V_per_m2": null}, "Br1": {"Vzz_1e21_V_per_m2": -10.6, "asymmetry": 0.5, "Vzz_axis": "along b", "isotope": "79Br", "quadrupole_coupling_size_MHz": 79.5, "highest_NQR_line_MHz": 41.3}, "Br2": {"Vzz_1e21_V_per_m2": 19.6, "asymmetry": 0.99, "isotope": "79Br", "quadrupole_coupling_size_MHz": 147, "highest_NQR_line_MHz": 84.4}, "Br3": {"Vzz_1e21_V_per_m2": 8.17, "asymmetry": 0.49, "Vzz_axis": "at 55° to its shortest bond (to Pa)", "isotope": "79Br", "quadrupole_coupling_size_MHz": 61.0, "highest_NQR_line_MHz": 31.7}}}, "ground_state": {"method": "r²SCAN+rVV10", "program": "dft", "energy_above_hull_meV_per_atom": 77, "magnetic_order": "ferromagnetic", "kind_of_order_is_decided_in_this_method": false}, "notes_on_the_results": {"notes": ["In 10²¹ V/m², Vzz comes out as −17.7 (asymmetry 0.97) at Pa. That isn't given as a value, since the f shell may be partly filled, and this calculation can't be relied on for which of its orbitals are filled.", "By Löwdin's projections, Br1's p orbital along the axis of Vzz holds 1.84 electrons, and the two across it 1.72 each on average; Br2's p orbital along the axis of Vzz holds 1.64 electrons, and the two across it 1.88 each on average; Br3's p orbital along the axis of Vzz holds 1.71 electrons, and the two across it 1.78 each on average. These counts move charge from anions to cations, so they compare only between sites with like neighbours, and to about 0.03 electron. In our tests such counts followed large changes of a gradient, but not always those of about 10%.", "Where the asymmetry is near 1, Vzz's sign and axis say little.", "The remaining notes are on the crystal's structure and ground state.", "The ground state's moments on protactinium are the spins alone, without the orbital moments that spin–orbit coupling brings. The real moments on protactinium, and their order, may be quite different, or they may vanish.", "The magnetic order is undecided, since the lowest states are too close to rank with confidence. The spins lie 7.1 Å or more apart and hardly couple, so they would be paramagnetic at all but the lowest temperatures."]}, "run_times": {"this_property": ["r²SCAN+rVV10 single point with electric field gradients (11 atoms, 144 k-points, spin-polarised): 60 s on 16 vCPUs (Intel Xeon).", "r²SCAN+rVV10 single point (11 atoms, 144 k-points, spin-polarised): 47 s on 16 vCPUs (Intel Xeon).", "Together these used 29 vCPU-minutes."]}}